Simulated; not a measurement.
{"formula": "Cu2MgSnTe4", "space_group": "I-42m", "property": "point defect", "of": {"defect": "Cu vacancy"}, "method": {"name": "r²SCAN+rVV10 supercell at one k-point, searched from several starting structures in PBEsol, corrected for its size, and set against HSE06's band edges", "program": "VASP 6.6.1, with our DFT code for the band edges and the permittivity, and pydefect 0.10.1 for the correction", "known_error": "This sort of defect wasn't checked systematically, but donors' levels deeper than 0.1 eV were 0.4 eV from measured ones on average, and anion vacancies' 0.6 eV; formation energies were 0.5 eV off for Schottky and Frenkel pairs, nearly all in halides, and a like calculation of neutral oxygen vacancies was 0.8 eV off."}, "notes": ["The remaining notes are on the crystal's structure and ground state.", "The ground state's two gaps alone don't show whether spin–orbit coupling has inverted the bands.", "r²SCAN+rVV10 puts Cu's and Ag's filled d levels too high, so such a compound's gap is typically 0.6 to 1.1 eV too narrow, and can close.", "With spin–orbit coupling a gap in r²SCAN+rVV10 is usually too narrow, unless the bands are inverted, so it needn't be nearer the real one than the gap without."], "caution": "Some of these results are doubtful; see the notes after them.", "structure": {"cell": {"a": 6.197, "c": 12.299}, "sites": [["Cu", "4d", 0, 0.5, 0.25], ["Mg", "2a", 0, 0, 0], ["Sn", "2b", 0, 0, 0.5], ["Te", "8i", 0.2497, 0.2497, 0.1405]], "relaxed_in": "r²SCAN+rVV10", "starting_structure": "a calculated one from the Open Quantum Materials Database"}, "values": {"host_band_gap_eV": 0.93, "stable_charges": [0, -1], "transition_levels": [{"charges": "0/-1", "above_valence_band_eV": 0.06, "below_conduction_band_eV": 0.88, "kind": "shallow acceptor"}], "formation_energy_with_fermi_level_at_valence_band_top_eV": {"0": 0.62, "-1": 0.68}, "formation_energy_with_fermi_level_in_mid_gap_eV": 0.21, "growth_for_these_energies": {"favours_the_defect": "most", "chemical_potentials_from_elements_at_0_K_eV": {"Cu": -0.13}, "in_equilibrium_with": ["the phases into which the crystal would decompose, in its place", "solid MgTe from the Materials Project", "solid SnTe from the Materials Project", "solid Cu₅Sn₂Te₇ from the Materials Project", "solid MgTe₂ from the Materials Project"]}, "opposite_growth": {"chemical_potentials_from_elements_at_0_K_eV": {"Cu": 0.0}, "in_equilibrium_with": ["the phases into which the crystal would decompose, in its place", "elemental Cu"], "adds_to_formation_energy_eV": 0.13}}, "ground_state": {"method": "r²SCAN+rVV10", "program": "our DFT code", "energy_above_hull_meV_per_atom": 28, "magnetic_order": "none"}, "notes_on_the_results": {"notes": ["Charges from +1 to −1 were calculated, in a supercell of 48 atoms whose images lie 11.6 Å apart. There, at one mean-value k-point, away from Γ, VASP relaxed six defect structures with PBEsol, and then, with r²SCAN+rVV10, the best at each charge that the defect held. A relaxation stops, often at its first step in the second functional, once it is predicted to gain under 4 meV more in the first or 8 meV in the second, and that gain is counted. One that runs out of steps may have up to 50 meV left. The size correction (after Kumagai and Oba) uses a static permittivity of 11.1 to 12.1 by axis, from our DFT code's perturbation theory with r²SCAN. That functional gives this crystal a direct gap of only 0.41 eV, so the permittivity is a rough one, from a coarse k-mesh that avoids the points of high symmetry.", "Aligned by the mean electrostatic potential, HSE06's valence-band top lies 0.43 eV below r²SCAN+rVV10's, and its conduction-band bottom 0.10 eV above r²SCAN+rVV10's, whose gap is 0.40 eV with the supercell's settings. These values leave out spin–orbit coupling, which narrows the ground state's gap by 0.16 eV. Unless it is said below, a deep level stays put while those edges move, so its depth changes by that edge's shift.", "The level (0/−1) is shallow: no deeper state of its hole was found by a search that began in PBEsol, and a hydrogen-like model with a calculated band mass of 0.53 free-electron masses binds it by roughly 0.055 eV.", "At a charge of −1, its 4 nearest Te (at first 2.57 Å away) move about 0.1 Å inwards.", "These energies put the crystal 28 meV per atom above its competing phases of other formulas, which is within the functional's error, so it is taken as level with them, which narrows the chemical potentials' range or fixes them.", "With the Fermi level less than 0.26 eV below the conduction-band bottom its energy is below zero, so it would form until it had pushed the Fermi level back."]}, "run_times": {"this_property": ["Our DFT code, r²SCAN single point, 2 runs (8 atoms): 11 s (144 k-points) and 16 s (36 k-points) on 4 vCPUs (AMD EPYC).", "Our DFT code, r²SCAN single point with band energies, 3 runs (8 atoms): from 10 s (75 k-points, bands at 4 k-points) to 23 s (5×5×5 k-mesh, bands at 61 k-points) on 4 vCPUs (AMD EPYC), summing to 47 s.", "Our DFT code, HSE06 single point with band energies (8 atoms, 75 k-points, bands at 2 k-points): 76 s on 16 vCPUs (AMD EPYC).", "Our DFT code, HSE06 single point (8 atoms, 75 k-points): 31 s on 16 vCPUs (AMD EPYC).", "Our DFT code, r²SCAN DFPT permittivity and Born charges with their ground state (8 atoms, 32 k-points): 6.8 min on 4 vCPUs (AMD EPYC).", "Our DFT code, r²SCAN DFPT Γ-point phonons with their ground state (8 atoms, 32 k-points): 30 min on 4 vCPUs (AMD EPYC).", "pydefect, finite-size charge corrections, 5 runs: 2 to 3 s each on 4 vCPUs, summing to 13 s.", "Its runs, timed or not, include those on the perfect crystal, and any on an element, but not those behind its hull of competing phases."]}}